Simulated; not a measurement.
{"formula": "ScBC", "space_group": "P6_3/mmc", "property": "orbital make-up of the electronic states", "method": {"name": "r²SCAN, with Löwdin's projections of the states", "program": "our DFT code", "known_error": "In our tests on 61 crystals, our DFT code and VASP agreed within 0.05 eV on a centre and 1 point on a share nine times in ten, but another choice of orbitals often changes a share by 10 to 60% of itself, and typically moves a centre by 0.1 eV, or by 0.3 for an early metal's d and 0.7 for a metal's p."}, "notes": ["Our DFT code projects the states on free atoms' orbitals, made orthogonal by Löwdin's method, and our own script averages over energy, so counts and shares are approximate.", "A shell's centre is the mean energy of the middle 80% of its filled states, over all its element's atoms, and its marks are the means around their 10% and 90% points. Its count includes its share of the bonds, so a formally empty shell has one too.", "Energies are from the Fermi level, and states are counted down to −17 eV. A shell may have gaps between its marks, so its centre is a mean and needn't be a level. Weight in a distant band can pull a mark far out, and the centre too.", "Densities of states are of both spins, and are converged to about 5%, except beside narrow peaks and in dips. Those at the Fermi level are averaged over about 0.1 eV, so beside a steep edge they take in its tail.", "The rest of the states lies in shells that aren't named, such as most elements' outer s, or in no orbital, as between the atoms. Most metals' empty p shells aren't projected on, so their neighbours' counts and shares take in part of that weight.", "The d shell of Sc is wide enough to take in part of the neighbours' states, so its weight in the filled states and at the Fermi level can be too high."], "structure": {"cell": {"a": 2.91, "c": 7.309}, "sites": [["Sc", "2a", 0, 0, 0], ["B", "2c", "1/3", "2/3", 0.25], ["C", "2d", "1/3", "2/3", 0.75]], "relaxed_in": "r²SCAN", "starting_structure": "a calculated one from the Materials Project"}, "values": {"filled_shells": {"Sc 3d": {"electrons_per_atom": 2.0, "centre_eV": -3.48, "lower_mark_eV": -10.5, "upper_mark_eV": -0.8}, "B 2p": {"electrons_per_atom": 2.4, "centre_eV": null, "lower_mark_eV": null, "upper_mark_eV": -2.6}, "C 2p": {"electrons_per_atom": 3.3, "centre_eV": -6.58, "lower_mark_eV": -10.3, "upper_mark_eV": -3.9}}, "states_at_the_fermi_level_per_eV_per_atom": 0.12, "mean_states_per_eV_per_atom_in_ranges_from_the_fermi_level": {"−1.5 to 0 eV": 0.15, "−0.3 to 0 eV": 0.091, "0 to 0.3 eV": 0.16, "0 to 1.5 eV": 0.32}, "shares_at_the_fermi_level_percent": {"Sc 3d": 69, "B 2p": 14, "C 2p": 12, "the rest": 5}, "states_at_the_fermi_level_per_eV_per_atom_of_its_element": {"Sc 3d": 0.24, "B 2p": 0.048, "C 2p": 0.041}}, "ground_state": {"method": "r²SCAN", "program": "our DFT code", "energy_above_hull_meV_per_atom": 45, "magnetic_order": "none"}, "notes_on_the_results": {"notes": ["Part of B 2p lies far down, among the s bands, which pull its lower mark down to −14.5 eV, and can pull its centre too, which comes out at −7.03 eV, so neither is given as a value.", "Within 1.5 eV of the Fermi level the density of states, per eV and atom and averaged over about 0.1 eV, is highest (0.43) at +1.05 eV. Within 1.5 eV of the Fermi level it is lowest (0.087) at −0.20 eV."]}, "run_times": {"this_property": ["Our DFT code, r²SCAN single point with density of states (6 atoms, 980 k-points, 6,084-point k-mesh for the density of states): 11 s on 4 vCPUs (AMD EPYC)."]}}